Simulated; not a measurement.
{"material": "A free film of tetragonal (P4₂/nmc) HfO2 with (001) faces, 6 layers of cations thick, at its crystal's own lattice, with 2 × (O replaced by NH) on each face of the cell", "series": ["A free film of tetragonal (P4₂/nmc) HfO2 with (001) faces, 6 layers of cations thick, at its crystal's own lattice, with both faces ended alike. What changes is the ending.", "A free film of HfO2 with faces that come from the fluorite cube's {100}, 6 layers of cations thick, at its crystal's own lattice, with 2 × (O replaced by NH) on each face of the cell. What changes is the phase and its face.", "A free film of tetragonal (P4₂/nmc) HfO2 with (001) faces, 6 layers of cations thick, at its crystal's own lattice, with n × (O replaced by NH) on each face of the cell. What changes is the number n.", "A free film of a compound in the phase tetragonal (P4₂/nmc) with (001) faces, 6 layers of cations thick, at its crystal's own lattice, with 2 × (O replaced by NH) on each face of the cell. What changes is the compound."], "method": "Plane-wave PAW DFT in VASP 6.6.1, with static nuclei and a 600 eV cutoff, on a neutral periodic film of Hf12O20N4H4 with 14 Å of vacuum and a dipole correction. It was cut from the crystal's r²SCAN+rVV10 structure (indexed on a cell of 3.565, 3.565 and 5.157 Å at 90.0°, 90.0° and 90.0°), with a face of 5.042 × 5.042 Å at 90.0°. Energies are on a 2×2 k-mesh that is shifted off Γ. Levels are on a 2×2 one with Γ, which can miss a band's edge, and so are HSE06's energies, as differences from r²SCAN+rVV10's. One-shot HSE06 is HSE06's energy and levels on r²SCAN+rVV10's orbitals, without self-consistency. There is no vibrational energy, substrate or electrode. The learned potential PET-MAD, with an electrostatic term of ours, relaxed 519 arrangements of a face on 1 cut of the crystal, with the inside held, and then 41 whole films. It also relaxed 3 starts made from the forms that like films take at another thickness or strain, in a smaller cell or in a like compound. With steps from PET-MAD, r²SCAN+rVV10 relaxed 2 structures, and this is the lowest that keeps the phase. The others ended -0.34 eV from it. No larger cell was searched, and no other phase unless this film or a like one fell into it. Every atom was free, with no symmetry. The other functionals' values are single points on that structure and on its crystal's. By our own marks, a film keeps its phase if at most a twentieth of its middle layers' bonds break, as few are new, and as vectors they lie within 0.3 Å of the crystal's on average, and keep 40% of the differences between their lengths. A bond that moves by over 1.2 Å counts as broken.", "known_errors": ["We have no measured energy for this sort of ending.", "The crystals' ionisation energies in HSE06, one-shot or self-consistent, against 9 from photoemission on oxides and GaN: 7% off on average (our mark is 10%), and 3 are too large in size; the changes between them are 71% off (mark 50%), and 24 of 27 go the right way. This missed our marks.", "A search with twice the effort, from another seed, found a lower form, by over 0.02 J/m², in 3 of 34 films with an ending or moved ions that keep their phase. The largest gain was 0.09 J/m², or 8% of their mean surface energy.", "The records give the forms so found, but a film with no such start may have missed as much.", "With hydrogen on the faces, the levels depend on which of several nearly tied arrangements is lowest. In 33 of our first 94 watered films with several forms, those within 0.1 eV of each other differed by over 0.5 eV in the vacuum's step, and by up to 1.9 eV, or 30% of an ionisation energy.", "In PBEsol, Quantum ESPRESSO's energies for each area differ from VASP's by 1.1% on average, in 82 of our bare films.", "On average over the 348 of our bare HfO2 films that had both, one-shot HSE06 differs from self-consistent HSE06 by 0.3% in the energy for each area, +0.05 eV (+0.6%) in the ionisation energy and +0.13 eV (+2.5%) in the gap.", "Another code, our DFT code, with its own PAW files, puts the polar, antipolar and tetragonal crystals' r²SCAN+rVV10 energies over the monoclinic's within 2.1 meV per cation of VASP's, and within 3.5%."], "doubts": ["Some of these results are doubtful; see the notes after them."], "thickness_at_the_crystal's_density_nm": 1.55, "r²SCAN+rVV10_phase": "Of the 48 bonds that its middle has as cut, it has broken 0, and it has made 0 new. As vectors they lie 0.03 Å from the crystal's, and have 110% of the differences between their lengths. The coordination there is 6.5. So it keeps its phase. It is only metastable, as another film that was found lies 0.34 eV a cell (28 meV per cation) lower in r²SCAN+rVV10, at the same lattice. Of the 48 bonds that that one's middle has as cut, it has broken 6, and it has made 0 new. As vectors they lie 0.49 Å from the crystal's, and have 147% of the differences between their lengths. The coordination there is 6.6. So it has left its phase, as it was cut. Of the compound's crystals that we calculated, each turned and strained to fit, the nearest to its middle is monoclinic (P2₁/c), with the atoms a root-mean-square 0.24 Å off, and the next is non-polar orthorhombic (Pbcn), at 0.33 Å. That is no close fit.", "energies": {"about": "The film's energy over that of its crystal and the gases, for the area of its two faces, so it's their mean. The cell takes up 4 NH3 and gives off 4 H2O, as free molecules at 0 K.", "surface_energy_J_per_m2": {"r²SCAN+rVV10": 3.144, "r²SCAN": 2.914, "PBEsol": 2.751, "LDA": 3.007, "one-shot HSE06": 2.672, "HSE06": 2.665, "spread_as_percent_of_the_main_value": 15}, "the_compound's_usual_phase": "monoclinic (P2₁/c)", "the_film's_energy_over_that_phase's_crystal_and_the_gases_meV_per_cation": {"r²SCAN+rVV10": 959.3, "r²SCAN": 918.1, "PBEsol": 862.3, "LDA": 909.9, "one-shot HSE06": 862.2, "HSE06": 859.6}, "its_own_crystal's_part_of_that_meV_per_cation": {"r²SCAN+rVV10": 127.8, "r²SCAN": 147.5, "PBEsol": 134.8, "LDA": 114.6, "one-shot HSE06": 155.5, "HSE06": 154.7}, "coverage": "7.87 × (O replaced by NH) per nm²", "energy_of_the_change_from_the_bare_film_eV": {"for": "each (O replaced by NH)", "r²SCAN+rVV10": 1.087, "r²SCAN": 1.133, "PBEsol": 1.037, "LDA": 0.999, "one-shot HSE06": 1.063, "HSE06": 1.06, "methods_agree_on_the_sign": "yes"}}, "r²SCAN+rVV10_stress": {"about": "The film's stress beyond its crystal's, as the mean of its two faces. It's positive where a face would shrink, and x is along the cell's first axis.", "surface_stress_N_per_m": {"xx": 0.56, "yy": 0.56, "xy": -5.06}}, "levels_eV": {"the_top's_vacuum_over_the_bottom's": {"r²SCAN+rVV10": 0.0, "r²SCAN": 0.0, "PBEsol": 0.0, "LDA": 0.0, "HSE06": 0.0}, "about_the_edges": "Against the vacuum beside each face. The film's own edges are its last filled and first empty levels, wherever in the film they lie. The crystal's edges are those of the bulk, placed by the mean potential at the middle layers' cations, so they leave out surface states and confinement.", "the_film's_own_edges": {"r²SCAN+rVV10": {"top": {"ionisation_energy": 4.55, "electron_affinity": 1.62}, "bottom": {"ionisation_energy": 4.55, "electron_affinity": 1.62}, "gap": 2.93}, "one-shot HSE06": {"top": {"ionisation_energy": 5.09, "electron_affinity": 1.2}, "bottom": {"ionisation_energy": 5.09, "electron_affinity": 1.2}, "gap": 3.89}, "HSE06": {"top": {"ionisation_energy": 5.05, "electron_affinity": 1.23}, "bottom": {"ionisation_energy": 5.04, "electron_affinity": 1.23}, "gap": 3.81}}, "the_crystal's_edges": {"r²SCAN+rVV10": {"top": {"ionisation_energy": 6.45, "electron_affinity": 1.28}, "bottom": {"ionisation_energy": 6.45, "electron_affinity": 1.28}, "gap": 5.17}, "one-shot HSE06": {"top": {"ionisation_energy": 7.16, "electron_affinity": 0.81}, "bottom": {"ionisation_energy": 7.16, "electron_affinity": 0.81}, "gap": 6.35}, "HSE06": {"top": {"ionisation_energy": 7.15, "electron_affinity": 0.9}, "bottom": {"ionisation_energy": 7.15, "electron_affinity": 0.9}, "gap": 6.25}}, "change_in_the_crystal's_ionisation_energy_from_the_bare_film_as_the_faces'_mean": {"r²SCAN+rVV10": -1.86, "one-shot HSE06": -1.86, "HSE06": -1.89, "methods_agree_on_the_sign": "yes"}}, "r²SCAN+rVV10_structure": {"about": "Coordinations are Hoppe's effective ones, with their weighted bond lengths. An anion's charge is Bader's, with its hydrogens'. A face's anions are those down to 1.2 Å under its outer layer of cations.", "space_group_within_0.05_A": "Pmmn", "its_cut_leaves_two_like_faces": true, "the_crystal": {"coordination": 6.8, "bond_A": 2.143, "bader_charge_e": 2.67, "anions": ["8 O on 4 cations at 2.21 Å, -1.33 e"]}, "layers_of_cations_from_the_top": {"coordination": [5.0, 6.3, 6.5, 6.5, 6.3, 5.0], "bond_A": [2.094, 2.125, 2.134, 2.133, 2.125, 2.094], "bader_charge_e": [2.52, 2.66, 2.67, 2.67, 2.66, 2.52]}, "spacings_between_them_A": [2.562, 2.591, 2.586, 2.591, 2.562], "their_changes_from_the_crystal's_percent": [-0.6, 0.5, 0.3, 0.5, -0.6], "each_face's_anions_and_any_foreign_ones_inside": {"top": ["2 NH on 2 cations at 2.10 Å, -1.18 e", "2 O on 4 cations at 2.21 Å, -1.33 e"], "bottom": ["2 NH on 2 cations at 2.10 Å, -1.18 e", "2 O on 4 cations at 2.21 Å, -1.33 e"]}, "cell_A": [[5.042, 0.0, 0.0], [0.0, 5.042, 0.0], [0.0, 0.0, 31.1]], "fractional_positions": {"H": "0.7486 0.2496 0.7755; 0.2486 0.7496 0.7755; 0.7493 0.7501 0.2245; 0.2493 0.2501 0.2245", "N": "0.7486 0.2496 0.7427; 0.2486 0.7496 0.7427; 0.2491 0.2498 0.2573; 0.7491 0.7498 0.2573", "Hf": "0.4987 0.4997 0.7073; 0.9987 0.9997 0.7073; 0.4985 0.9999 0.6249; 0.9985 0.4999 0.6249; 0.9984 0.0000 0.5416; 0.4984 0.5000 0.5416; 0.9985 0.5000 0.4584; 0.4984 0.0000 0.4584; 0.4988 0.5000 0.3751; 0.9987 0.0000 0.3751; 0.4990 0.9997 0.2927; 0.9990 0.4997 0.2927", "O": "0.2487 0.2497 0.6766; 0.7487 0.7498 0.6766; 0.2487 0.7498 0.6570; 0.7487 0.2498 0.6570; 0.2486 0.2499 0.5923; 0.7486 0.7500 0.5923; 0.2486 0.7499 0.5743; 0.7486 0.2500 0.5743; 0.2496 0.2488 0.5087; 0.7496 0.7488 0.5087; 0.2495 0.7487 0.4913; 0.7495 0.2487 0.4913; 0.2471 0.2484 0.4257; 0.7471 0.7484 0.4257; 0.2471 0.7485 0.4077; 0.7471 0.2484 0.4077; 0.2488 0.2497 0.3430; 0.7488 0.7497 0.3430; 0.2490 0.7498 0.3234; 0.7490 0.2498 0.3234"}}, "notes_on_the_results": {"doubts": ["Any faces with which it leaves its phase are passed over, so its faces needn't be those that it has at other thicknesses.", "The bare film that its change counts from is only metastable, 0.19 J/m² over one that has left the phase, in r²SCAN+rVV10.", "No barrier towards the lower film was calculated, so this one may only rest on a shoulder on the way there."]}, "run_times": ["a crystal's r²SCAN+rVV10 relaxation in VASP, with steps from PET-MAD, 6 runs (12 atoms): 264 to 519 s each on 8 vCPUs (AMD EPYC).", "a search of the faces with the learned potential PET-MAD, 5 runs (36 to 40 atoms): 148 to 396 s each on 16 vCPUs (AMD EPYC, Intel Xeon).", "a film's r²SCAN+rVV10 relaxation in VASP, with steps from PET-MAD, 4 runs (36 to 40 atoms): 485 to 1,573 s each on 16 vCPUs (AMD EPYC, Intel Xeon).", "relaxations with the learned potential PET-MAD, 4 runs (36 to 40 atoms): 31 to 52 s each on 8 vCPUs (AMD EPYC, Intel Xeon).", "a film's single points in VASP, in r²SCAN+rVV10, r²SCAN, PBEsol and the LDA, with Bader's charges by critic2, 2 runs (36 to 40 atoms): 437 to 533 s each on 16 vCPUs (AMD EPYC).", "a film's one-shot HSE06 single point in VASP, after one in r²SCAN+rVV10, 2 runs (36 to 40 atoms): 317 to 507 s each on 16 vCPUs (AMD EPYC).", "a film's HSE06 single point in VASP, after one in r²SCAN+rVV10, 2 runs (36 to 40 atoms): 1,336 to 1,549 s each on 32 vCPUs (Intel Xeon).", "a crystal's single points in VASP, in r²SCAN+rVV10, r²SCAN, PBEsol and the LDA, with Bader's charges by critic2, 2 runs (12 atoms): 239 to 288 s each on 8 vCPUs (AMD EPYC).", "a crystal's one-shot HSE06 single point in VASP, after one in r²SCAN+rVV10, 3 runs (12 atoms): 135 to 173 s each on 8 vCPUs (AMD EPYC).", "a crystal's HSE06 single point in VASP, after one in r²SCAN+rVV10 (12 atoms): 555 s on 16 vCPUs (AMD EPYC).", "a crystal's HSE06 single point in VASP, after one in r²SCAN+rVV10, 2 runs (12 atoms): 583 to 947 s each on 32 vCPUs (AMD EPYC).", "a crystal's r²SCAN+rVV10 relaxation in VASP, with steps from PET-MAD, 3 runs (12 to 24 atoms): 415 to 482 s each on 16 vCPUs (AMD EPYC).", "a crystal's single points in VASP, in r²SCAN+rVV10, r²SCAN, PBEsol and the LDA, with Bader's charges by critic2 (12 atoms): 176 s on 16 vCPUs (AMD EPYC).", "a molecule's r²SCAN+rVV10 relaxation in VASP, and its single points in the other functionals, 2 runs (3 to 4 atoms): 344 to 457 s each on 16 vCPUs (AMD EPYC, Intel Xeon)."]}